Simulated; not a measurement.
{"formula": "Mg3Ti2VN6", "space_group": "P-1", "property": "band gap and magnetic moments under pressure", "method": {"name": "r²SCAN, from cells of slightly less and more volume with the shape and atoms relaxed, at 0 K", "program": "dft", "known_error": "In our tests of r²SCAN on nine mostly stiff crystals without moments, the gap's dE/d ln V was on average 1.0 eV from the measured one and its dE/dP 7 meV per GPa, though a soft crystal's error per GPa can be many times that, and those tests say nothing of a magnet's slopes."}, "notes": ["The remaining notes are on the crystal's structure and ground state.", "r²SCAN can choose the wrong magnetic order, or give one to a crystal that really has none."], "caution": "Some of these results are doubtful; see the notes after them.", "structure": {"cell": {"a": 5.99, "b": 6.065, "c": 6.766, "alpha": 104.03, "beta": 102.89, "gamma": 90.09}, "sites": [["Mg", "2i", 0.0769, 0.33, 0.3273], ["Mg", "2i", 0.2516, 0.0048, 0.0035], ["Mg", "2i", 0.4132, 0.6646, 0.6613], ["Ti", "2i", 0.0761, 0.8199, 0.3136], ["Ti", "2i", 0.4001, 0.1566, 0.6552], ["V", "2i", 0.274, 0.5135, 0.01], ["N", "2i", 0.0075, 0.7408, 0.0109], ["N", "2i", 0.1681, 0.4047, 0.6745], ["N", "2i", 0.1703, 0.9326, 0.6646], ["N", "2i", 0.3272, 0.5868, 0.3156], ["N", "2i", 0.3375, 0.0759, 0.3445], ["N", "2i", 0.4961, 0.734, 0.002]], "relaxed_in": "r²SCAN", "starting_structure": "a calculated one, made by putting other elements into a structure from the Materials Project or the Crystallography Open Database and relaxing it with the learned potential PET-OMat"}, "values": {"gap_slope_with_pressure_meV_per_GPa": null, "gap_slope_with_log_volume_eV": null, "least_direct_gap_slope_with_log_volume_eV": -1.31, "log_moment_slope_with_log_volume": 1.02, "hydrostatic_bulk_modulus_GPa": 187}, "ground_state": {"method": "r²SCAN", "program": "dft", "energy_above_hull_meV_per_atom": 20, "band_gap_eV": 0.18, "magnetic_order": "antiferromagnetic"}, "notes_on_the_results": {"notes": ["With 1% less and more volume (steps of 0.01 in ln V), and the shape and atoms relaxed, in the same magnetic order, the pressure changes by +1.92 and −1.82 GPa, which is a bulk modulus of 187 GPa. Each 1% of volume changes a by 0.34%, b by 0.32% and c by 0.35%, and the angles too.", "The r²SCAN gap changes by −7 meV when squeezed and by −3 meV when stretched. Those make no single slope, as the bottom of the conduction bands moves to another k-point when squeezed. The squeezed side alone gives a dE/d ln V of 0.68 eV and the stretched side −0.27, and neither counts as a result.", "The least direct gap changes by +15 meV when squeezed and by −11 meV when stretched, so its dE/d ln V is −1.31 eV and its dE/dP is 7.0 meV per GPa.", "The integral of the spin density's size, which is 0.10 μB per atom, changes by −1.11% when squeezed and by +0.94% when stretched, so d ln m/d ln V is 1.02.", "The remaining notes are on the crystal's structure and ground state.", "The crystal's relaxation began in space group C2/m with 12 atoms in the primitive cell, and didn't keep that symmetry.", "Calculated moments can open a gap as narrow as this crystal's in one that is really a metal, as r²SCAN's do in TaSe₂, though a real gap may also be wider."]}, "run_times": {"this_property": ["r²SCAN relaxation in a fixed cell, 9 runs (48 atoms, 90 k-points, spin-polarised): from 88 s (1 step) to 8.0 min (6 steps) on 16 vCPUs (Intel Xeon), summing to 39 min.", "r²SCAN single point with band energies, 3 runs (48 atoms, 90 k-points, bands at 192 k-points, spin-polarised): 2.2 to 5.5 min each on 16 vCPUs (Intel Xeon), summing to 10 min.", "Together these used 13 vCPU-hours."]}}